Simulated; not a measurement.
{"series": "Capture at the levels of Sn_Si–Cu_i in α-quartz SiO₂", "what_changes": "the charge", "about": "These values are gathered from the members' own records, and the series may have further members that aren't given here. A pair of members is compared in the methods that have both. The methods disagree on it if two put it in opposite orders, each by more than any stated margin, and it's otherwise too close to tell if one is within that margin. Signs are counted likewise. A percentage is null where the mean size is within the margin. Agreement between methods doesn't show that they're right.", "quantities": [{"quantity": "the level above the valence band, in eV", "methods_and_checks": ["DFT, in supercells of 120 to 224 sites, with the screened hybrid HSE06, r²SCAN with 1/ε∞ of exact exchange (DD-r²SCAN), the middle-range hybrid HISS and plain r²SCAN. Each has its own band edges and its own curves, along the line between the two charges' minima. A small v is a vacancy. HSE06's levels passed their lab check, missing 55 measured ones, mostly in Si, Ge and GaN, by 0.13 eV on average (10% of the gap), while HISS's and r²SCAN's failed it. HSE06's differences within a host missed by 0.14 eV, nearly their own mean size, its only three in oxides were about 0.4 eV too shallow, and no gate oxide or silicon nitride was checked."], "members": [{"member": "(+2/+1)", "note": "Its own record has further notes.", "HSE06": 1.66, "DD-r²SCAN": 3.69, "HISS": 2.21}, {"member": "(+1/0)", "note": "0 is never the stable charge. Its own record has further notes.", "HSE06": 4.81, "r²SCAN": 3.8}]}, {"quantity": "the mean of the two charges' relaxation energies, in eV", "methods_and_checks": ["DFT, in supercells of 120 to 224 sites, with the screened hybrid HSE06, r²SCAN with 1/ε∞ of exact exchange (DD-r²SCAN), the middle-range hybrid HISS and plain r²SCAN. Each has its own band edges and its own curves, along the line between the two charges' minima. A small v is a vacancy. These missed their lab check: 20 in HSE06, mostly in GaN, were too large by 0.17 eV on average (53% of their mean), as an offset and not a factor, though changes within a host were good to 28%."], "members": [{"member": "(+2/+1)", "note": "Its own record has further notes.", "HSE06": 1.33, "DD-r²SCAN": 1.43, "HISS": 1.42}, {"member": "(+1/0)", "note": "0 is never the stable charge. Its own record has further notes.", "HSE06": 1.8, "r²SCAN": 1.66}]}, {"quantity": "the classical barrier to capturing a hole, in eV, where the level is in the gap and the curves give one under 2.5", "methods_and_checks": ["DFT, in supercells of 120 to 224 sites, with the screened hybrid HSE06, r²SCAN with 1/ε∞ of exact exchange (DD-r²SCAN), the middle-range hybrid HISS and plain r²SCAN. Each has its own band edges and its own curves, along the line between the two charges' minima. A small v is a vacancy. These missed their lab check: half of 16 in HSE06 were 0.12 to 2.3 eV where the measured activation energy is under 0.09, so a high one doesn't show that the real capture is slow."], "members": [{"member": "(+2/+1)", "note": "Its own record has further notes. HSE06's, DD-r²SCAN's and HISS's rest on an extended curve.", "HSE06": 0.03}, {"member": "(+1/0)", "note": "0 is never the stable charge. Its own record has further notes. HSE06's is over 2.5."}]}]}